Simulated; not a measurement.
{"formula": "FeNi", "space_group": "Fd-3m", "property": "plasma frequency and Fermi velocity", "method": {"name": "r²SCAN", "program": "The DFT code and BoltzTraP2 26.3.1", "known_error": "In our tests on 28 metals, its plasma frequencies missed the measured ones by 13% in the median and were mostly too high, most of all in the magnets Fe and FeSn, at 1.7 and 2.6 times the measured."}, "notes": ["BoltzTraP2 interpolated the bands from 165 irreducible k-points. The sums over the Fermi surface are at 300 K, without spin–orbit coupling. The plasma frequency is Drude's, unscreened. All electrons are taken to have one mean free path λ, which isn't calculated. Correlations that make electrons heavier are left out.", "These are the figures of the magnetic order that is given, and can change much with that order.", "The remaining notes are on the crystal's structure and ground state.", "r²SCAN puts the magnetic metals Cr, Fe and Co too low in energy beside many of their compounds, so one that has been made can seem unstable, most of all where that element is among its competing phases.", "r²SCAN can give a metal moments that are too large, or that the real one lacks, and can choose the wrong order."], "caution": "The crystal's structure or ground state is in some doubt; see the notes after the results.", "values": {"plasma_frequency_eV": 6.63, "rms_fermi_velocity_1e5_m_per_s": 4.88, "resistivity_times_mean_free_path_1e-16_ohm_m2": 7.3, "spin_polarisation_of_current_percent": 58}, "structure": {"origin_choice": 2, "cell": {"a": 5.638}, "sites": [["Fe", "8a", 0.125, 0.125, 0.125], ["Ni", "8b", 0.375, 0.375, 0.375]], "relaxed_in": "r²SCAN", "starting_structure": "a calculated one from the Alexandria database"}, "ground_state": {"method": "r²SCAN", "program": "dft", "energy_above_hull_meV_per_atom": 98, "magnetic_order": "ferromagnetic"}, "notes_on_the_results": {"notes": ["The mean plasma frequency is 5.89 eV for the majority spin and 3.05 eV for the minority spin, which add in squares. In these sums the two spins have 0.14 and 0.65 states per eV and atom, with root-mean-square velocities of 10.3 and 2.48 × 10⁵ m/s. With one relaxation time, the current's spin polarisation is 58%, in favour of the majority spin.", "The remaining notes are on the crystal's structure and ground state.", "The crystal lies 98 meV per atom above another structure of this formula, a measured one (COD 9010017) in space group P4/mmm."]}, "run_times": {"this_property": ["r²SCAN single point with band energies, 3 runs (4 atoms, 17×17×17 k-mesh, spin-polarised): from 18 s (bands at 72 k-points) to 25 s (bands at 320 k-points) on 4 vCPUs (Intel Xeon), summing to 65 s.", "BoltzTraP2, band interpolation and Boltzmann transport, 2 runs (4 atoms, 10 bands): 23 s (72 irreducible k-points) and 23 s (165 irreducible k-points) on 4 vCPUs (AMD EPYC).", "Together these used 7.4 vCPU-minutes."]}}